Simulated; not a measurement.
{"formula": "RbSn2Br5", "space_group": "I4/mcm", "property": "Mössbauer parameters", "of": {"nucleus": "119Sn"}, "method": {"name": "r²SCAN+rVV10", "program": "dft", "known_error": "In our tests its isomer shifts missed 27 measured ones by 0.12 mm/s on average, and its splittings were typically a quarter off, and too large for tin(II)."}, "notes": ["The parameters are for atoms at rest. Velocities are for the γ ray of 23.87 keV. The splitting has the sign of eQVzz, for the excited level's tabulated quadrupole moment Q of −132 mb (Stone, IAEA, INDC(NDS)-0833, 2021).", "The isomer shift is against CaSnO₃ or SnO₂, from the density at the nucleus by a straight line that is fitted to the measured shifts of 27 sites. How well it ranks similar crystals hasn't been tested.", "Spin–orbit coupling is left out, which can move the gradients at and beside Sn. In our tests it moved some heavy elements' by next to nothing, and Bi's in Bi₂Se₃ by over half.", "The remaining notes are on the crystal's structure and ground state.", "The gap of a halide in r²SCAN+rVV10 is typically 25 to 35% too narrow, by our tests."], "structure": {"cell": {"a": 8.355, "c": 14.604}, "sites": [["Rb", "4a", 0, 0, 0.25], ["Sn", "8h", 0.1777, 0.6777, 0], ["Br", "4c", 0, 0, 0], ["Br", "16l", 0.1605, 0.6605, 0.364]], "relaxed_in": "r²SCAN+rVV10", "starting_structure": "a calculated one from the Materials Project"}, "values": {"sites": {"Sn": {"isomer_shift_mm_per_s": 3.95, "quadrupole_splitting_mm_per_s": -1.13, "Vzz_1e21_V_per_m2": 12.7, "asymmetry": 0.66, "Vzz_axis": "at right angles to c"}}}, "ground_state": {"method": "r²SCAN+rVV10", "program": "dft", "energy_above_hull_meV_per_atom": 0, "magnetic_order": "none"}, "notes_on_the_results": {"notes": ["By Löwdin's projections, Sn's valence shell holds 1.93 s and 1.48 p electrons, of which the p orbital along the axis of Vzz holds 0.43 electrons, and the two across it 0.53 each on average. These counts move charge from anions to cations, so they compare only between sites with like neighbours, and to about 0.03 electron. In our tests an imbalance of under 0.2 electron followed the gradient poorly. In a few test crystals an s electron was worth about +3.6 mm/s of shift, and a p electron −0.4."]}, "run_times": {"this_property": ["r²SCAN+rVV10 single point with electric field gradients (16 atoms, 75 k-points): 19 s on 4 vCPUs (AMD EPYC).", "r²SCAN+rVV10 single point (16 atoms, 75 k-points): 36 s on 4 vCPUs (AMD EPYC).", "Together these used 3.7 vCPU-minutes."]}}